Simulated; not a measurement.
{"formula": "FeCo6", "space_group": "R-3", "property": "magnetocrystalline anisotropy and orbital moments", "method": {"name": "r²SCAN with spin–orbit coupling, in the projected form, by second variation, summed by tetrahedra, without the spins' canting", "program": "dft", "known_error": "On 20 ferromagnetic metals in our tests, given their measured structures and orders, it had the measured easy direction for 16 and the anisotropy constant within a factor of two for 10, but another order can reverse its sign. r²SCAN has no unique form for spins that can tilt. On 60 random magnets with small cells, in the DFT code but with smearing, older PAW data and coarser k-meshes, the spin–orbit part in its multicollinear form, which we trust less, differed from the projected form's by a median of 21%, and had the other sign for 6."}, "notes": ["The anisotropy field is 2K/M, the magnetic hardness is √(K/μ₀M²), and the bound on the energy product is for a coercivity as large as that field.", "The anisotropy is for 0 K, and includes the dipolar energy. We haven't tested the orbital moments against measurements.", "The remaining notes are on the crystal's structure and ground state.", "r²SCAN puts the magnetic metals Cr, Fe and Co too low in energy beside many of their compounds, so one that has been made can seem unstable, most of all where that element is among its competing phases.", "r²SCAN can give a metal moments that are too large, or that the real one lacks, and can choose the wrong order."], "values": {"anisotropy_constant_MJ_per_m3": 0.072, "anisotropy_energy_meV_per_magnetic_atom": 0.005, "easy_axis": "c", "direction_is_clear_of_the_k_point_error": true, "anisotropy_field_T": 0.084, "magnetic_hardness_parameter": 0.14, "bound_on_the_energy_product_kJ_per_m3": 139, "spin_magnetisation_T": 2.16, "orbital_moments_μB": {"spins along c": {"Fe": 0.051, "Co": 0.072}, "spins along a": {"Fe": 0.052, "Co": 0.072}}}, "structure": {"cell": {"a": 10.512, "c": 2.435}, "sites": [["Fe", "3a", 0, 0, 0], ["Co", "18f", 0.0485, 0.2385, 0.6686]], "relaxed_in": "r²SCAN", "starting_structure": "a calculated one from the Alexandria database"}, "ground_state": {"method": "r²SCAN", "program": "dft", "energy_above_hull_meV_per_atom": 17, "magnetic_order": "ferromagnetic"}, "notes_on_the_results": {"notes": ["Spin–orbit coupling is added to the collinear state by second variation. In r²SCAN the spin moments within atomic spheres are Fe 2.92, Co 2.05 μB. The magnetic atoms are taken to be those of Fe and Co.", "The easy axis is c. Spins at right angles to it, along a, cost 0.0050 meV per magnetic atom more, so K = 0.072 MJ/m³, to within about 0.035 from the k-points and how they are summed.", "In meV per magnetic atom, the energy along a less that along c is made of +0.0038 from spin–orbit coupling in second variation with smearing, +0.0000 from removing the smearing and +0.0012 from the dipolar fields between the atoms (without a sample's shape). Half the change in each element's spin–orbit energy is Fe −0.0038, Co +0.0075. That splits what two elements cause together equally between them, and would add up to the first part if second order were exact.", "Orbital moments are means over a site's atoms, projected on orthogonalised (Löwdin) atomic orbitals, in second variation, and positive where parallel to the atom's spin.", "The dipolar part is summed over the spin density of the run without spin–orbit coupling. It leaves out each atom's field on itself, taking an atom to be all the points that lie nearest to it.", "In its projected form, r²SCAN sees the spin density only along the direction that is being tested, so a tilt of the spins away from that direction has no exchange field. Symmetry lets the spins cant when they lie along some of these directions. The projected form leaves out the energy of that canting, which can exceed the whole anisotropy, and reverse its sign.", "The finest k-mesh has 4,320 points. The directions' energies are summed on it by tetrahedra, which have no smearing but converge more slowly with the k-mesh. The density, the spin and orbital moments and the elements' shares have a Gaussian smearing of 0.1 eV. The PAW data and the cutoff, of 561 eV, are the defaults of the DFT code."]}, "run_times": {"this_property": ["r²SCAN single point (7 atoms, 540 k-points, spin-polarised): 45 s on 4 vCPUs (Intel Xeon).", "NumPy and SciPy, dipolar sum over the spin density: 5 s on 4 vCPUs (Intel Xeon).", "r²SCAN single point with force-theorem magnetic anisotropy, continued from the converged state (7 atoms, 540 k-points, 4,320-point k-mesh for the non-self-consistent bands, spin-polarised): 7.0 min on 4 vCPUs (Intel Xeon).", "Together these used 31 vCPU-minutes."]}}